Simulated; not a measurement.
{"material": "amorphous SiO₂/largely crystalline HfO₂ with an oxide layer of 50% Ca and 50% Na", "family": "dipole layers between amorphous silica and largely crystalline hafnia", "design": {"dopant": "Na", "codopant": "Ca", "share": 50}, "added_cations_1e14_per_cm2": {"Ca": 3.63, "Na": 3.63}, "method": "Learned potentials made this structure. NEP89 quenched the two films, and PET-MAD relaxed them, and then, with every mass set to 25 u, melted the middle of the stack at 5000 K, held it at 3200 K for 4.5 ps, cooled it to 1400 K in 9 ps and then to 100 K, and relaxed it. r²SCAN at 500 eV (PAW, Γ point, dipole correction) then relaxed it for up to 12 steps, towards 0.12 eV/Å. Atoms tagged 0 stayed where the potentials put them, and those tagged 2 moved as one body. The undoped stacks' and crystalline oxides' values were calculated beforehand in the DFT code, with the same PAW files. A threshold shift is the vacuum step of a blank, which is the same stack with a layer of HfO₂, less this stack's.", "check_against_measurements": "This method missed its check: for six elements, differences between mean shifts were 0.32 V off, where 0.25 was allowed and predicting no change gives 0.44. That supports a large change's direction, and not its size. The other quantities are unchecked. No measured shift was compared for Ca. No measured shift was compared for Na.", "limits": "There is no silicon channel, gate metal or fixed charge, and the layer was put at the interface by hand. The potentials have no explicit long-range electrostatics. PET-MAD's energies favour large dipoles more than r²SCAN's do, so it probably exaggerates differences between layers. The slab's free faces can set its gap. The melt's height is fixed by an assumed volume for each oxide, which the added thickness mostly repeats.", "note": "This is one small glass. Its step scatters from glass to glass by 0.6 to 1.2 V, depending on the layer, so only the mean of many is a prediction. A state's shares are as the DFT code divides it among the atoms, and another division would give other shares.", "zero_of_the_shifts": "The blank only adds HfO₂ to HfO₂, which should shift nothing, yet its vacuum step lies 0.26 ± 0.05 V from that of the stack with no layer, for an unknown cause. So the zero of these shifts is unsure by about that much, and those from the blank were mostly more negative than the measured ones.", "threshold_shift_of_all_cells_V": {"mean": -1.185, "standard_error": 0.087, "cells": 128, "mean_from_the_stack_with_no_layer": -0.92}, "r2SCAN": {"vacuum_step_hafnia_less_silica_eV": -1.662, "slab_gap_eV": 3.192, "highest_filled_state_shares": {"O": 0.95, "Si": 0.02, "Hf": 0.0, "Ca": 0.03, "Na": 0.0}, "lowest_empty_state_shares": {"O": 0.39, "Si": 0.0, "Hf": 0.6, "Ca": 0.0, "Na": 0.0}, "threshold_shift_V": -0.015, "largest_force_left_eV_per_angstrom": 0.06, "dopants": {"Ca": {"effective_coordination_number": 4.27, "oxygen_bond_angstrom": 2.291, "share_of_its_oxygens_on_Si": 0.61, "share_of_its_oxygens_on_Hf": 0.44}, "Na": {"effective_coordination_number": 3.81, "oxygen_bond_angstrom": 2.38, "share_of_its_oxygens_on_Si": 0.64, "share_of_its_oxygens_on_Hf": 0.36}}, "Si_O_Si_bridges": 42, "oxygens_on_one_Si": 12, "O_O_bonds": 0}, "structure_from_the_learned_potentials": {"cell_angstrom": [10.5, 10.5, 28.0], "elements": "O O O O Si O O Si Si Si O O Si O O O O Si Si O O O O O Si Si O Si O O O O O Si Si Si O Si Si Si Si O O O O O O Si O O O O O O O O O O Si Si Si O O Si O O Si O O O Si O O O Hf O O Hf O O O Hf O O Hf O Hf Hf O O O O Hf Hf Hf O O O Hf Hf O O O O O O O Hf Hf Hf Hf O O Hf Hf O O O O Hf O O Hf Hf O Hf O Hf O O O Hf O O O O O O Hf O O O O O Ca O Ca Na Na O O Na O Ca O O Ca Na", "tags": "01001011111001110110111010011010100000000111001001101010000100000110111021211212122221222112111221122222221111111222111112112112121212122222121111111111111111", "positions_angstrom": [[6.782, 2.084, 7.293], [10.183, 8.084, 10.172], [2.41, 1.189, 8.09], [6.141, 0.869, 5.053], [0.723, 5.519, 12.048], [6.708, 7.78, 6.322], [5.798, 9.643, 11.641], [0.063, 0.686, 11.299], [10.095, 4.963, 9.537], [6.884, 8.427, 11.984], [1.964, 4.947, 12.847], [4.824, 8.987, 5.174], [7.979, 6.825, 6.74], [4.966, 1.64, 12.164], [4.142, 7.251, 14.108], [0.855, 5.492, 10.426], [10.348, 5.186, 7.975], [2.536, 0.381, 9.493], [8.766, 7.47, 9.67], [9.706, 1.882, 7.696], [1.515, 0.974, 10.591], [7.85, 8.675, 13.222], [8.775, 5.859, 9.971], [5.014, 4.557, 7.49], [5.299, 0.63, 10.998], [10.426, 5.354, 6.36], [1.465, 5.712, 5.908], [9.303, 3.262, 11.684], [2.232, 9.338, 9.038], [2.702, 5.34, 8.185], [9.77, 3.488, 10.096], [10.083, 3.88, 5.803], [10.157, 1.938, 12.231], [9.359, 0.531, 8.53], [7.016, 2.098, 5.68], [4.957, 0.007, 5.781], [5.346, 5.989, 5.232], [6.513, 0.741, 8.15], [1.21, 9.049, 7.813], [5.143, 7.518, 5.841], [9.977, 2.309, 6.149], [7.57, 8.135, 10.536], [0.114, 9.772, 12.096], [9.975, 4.528, 12.535], [9.336, 6.486, 5.864], [7.905, 10.429, 8.169], [4.053, 3.678, 9.834], [2.366, 6.455, 7.058], [0.948, 1.643, 5.814], [3.944, 0.119, 10.214], [6.207, 1.066, 9.713], [7.331, 5.355, 6.929], [0.193, 7.016, 12.536], [8.602, 1.874, 5.34], [4.814, 6.166, 9.56], [1.222, 7.476, 7.604], [6.362, 3.542, 5.28], [3.753, 7.246, 6.704], [2.174, 0.802, 6.494], [5.403, 6.293, 13.716], [5.979, 4.816, 6.21], [10.334, 9.829, 8.089], [5.356, 10.391, 7.379], [4.13, 4.898, 8.806], [1.809, 9.721, 6.466], [2.177, 8.227, 11.422], [3.184, 7.505, 15.398], [3.577, 0.885, 5.674], [9.449, 0.674, 10.12], [2.284, 6.153, 15.601], [0.615, 8.286, 11.549], [8.545, 7.534, 8.059], [7.603, 5.69, 21.12], [8.893, 9.759, 15.941], [2.351, 6.809, 21.417], [0.595, 4.631, 17.111], [2.495, 8.893, 15.188], [9.353, 1.558, 21.418], [9.354, 6.31, 15.574], [7.601, 8.216, 20.928], [7.755, 3.227, 11.826], [4.101, 4.225, 22.517], [4.093, 2.969, 20.934], [5.852, 8.182, 22.88], [2.351, 1.56, 21.418], [5.788, 7.014, 19.104], [5.853, 6.808, 21.412], [4.1, 9.474, 22.515], [2.354, 5.375, 22.947], [3.764, 2.003, 17.161], [0.597, 1.852, 17.203], [0.598, 8.216, 20.931], [7.55, 8.478, 18.925], [2.338, 0.535, 17.687], [3.974, 3.13, 18.751], [5.854, 5.374, 22.94], [0.599, 2.966, 20.936], [0.619, 7.113, 17.517], [7.591, 8.432, 15.225], [5.852, 1.558, 21.417], [9.352, 2.93, 22.888], [2.349, 8.182, 22.886], [5.851, 0.122, 22.943], [2.352, 0.124, 22.944], [4.101, 0.443, 21.125], [7.601, 2.966, 20.933], [5.838, 2.294, 19.15], [9.379, 5.926, 17.488], [7.738, 3.035, 18.731], [0.549, 3.204, 18.737], [4.108, 8.58, 18.761], [9.402, 1.79, 19.26], [9.364, 4.314, 18.901], [0.601, 9.471, 22.515], [7.602, 9.47, 22.514], [9.352, 0.121, 22.945], [5.159, 4.788, 13.298], [2.338, 9.619, 19.227], [7.274, 4.725, 17.583], [9.489, 0.546, 17.37], [9.275, 7.103, 19.283], [7.602, 0.441, 21.126], [2.309, 5.814, 17.649], [5.892, 6.088, 17.195], [9.351, 8.179, 22.883], [0.583, 8.543, 18.864], [2.258, 4.307, 19.018], [7.603, 4.224, 22.513], [5.954, 9.626, 18.858], [9.351, 5.373, 22.942], [3.906, 9.914, 17.314], [0.602, 4.222, 22.52], [2.492, 7.092, 19.239], [5.851, 2.933, 22.885], [4.349, 4.825, 17.648], [0.602, 0.439, 21.125], [0.604, 5.688, 21.126], [2.35, 2.933, 22.89], [9.354, 6.807, 21.413], [4.093, 8.218, 20.931], [7.568, 7.449, 17.197], [4.101, 5.692, 21.126], [0.726, 9.846, 17.29], [9.202, 9.644, 18.825], [5.739, 0.623, 17.082], [4.013, 7.322, 16.933], [4.023, 8.008, 10.389], [4.29, 9.738, 13.953], [6.59, 4.722, 10.476], [2.318, 1.804, 19.298], [5.964, 7.122, 12.369], [0.334, 8.551, 15.31], [7.829, 1.752, 17.187], [3.668, 3.675, 11.961], [6.112, 9.574, 15.431], [6.316, 6.49, 15.108], [0.506, 5.01, 14.799], [6.416, 2.912, 13.42]]}, "structure_after_r2SCAN": {"cell_angstrom": [10.5, 10.5, 28.0], "elements": "O O O O Si O O Si Si Si O O Si O O O O Si Si O O O O O Si Si O Si O O O O O Si Si Si O Si Si Si Si O O O O O O Si O O O O O O O O O O Si Si Si O O Si O O Si O O O Si O O O Hf O O Hf O O O Hf O O Hf O Hf Hf O O O O Hf Hf Hf O O O Hf Hf O O O O O O O Hf Hf Hf Hf O O Hf Hf O O O O Hf O O Hf Hf O Hf O Hf O O O Hf O O O O O O Hf O O O O O Ca O Ca Na Na O O Na O Ca O O Ca Na", "tags": "01001011111001110110111010011010100000000111001001101010000100000110111021211212122221222112111221122222221111111222111112112112121212122222121111111111111111", "positions_angstrom": [[6.782, 2.084, 7.293], [10.181, 8.113, 10.176], [2.41, 1.189, 8.09], [6.141, 0.869, 5.053], [0.803, 5.513, 11.964], [6.708, 7.78, 6.322], [5.748, 9.704, 11.529], [0.024, 0.686, 11.305], [10.079, 4.962, 9.527], [6.861, 8.535, 11.852], [2.043, 5.006, 12.772], [4.824, 8.987, 5.174], [7.979, 6.825, 6.74], [4.957, 1.674, 12.173], [3.985, 7.419, 13.837], [0.877, 5.495, 10.354], [10.348, 5.186, 7.975], [2.5, 0.402, 9.494], [8.781, 7.488, 9.654], [9.706, 1.882, 7.696], [1.466, 0.979, 10.587], [7.838, 8.885, 13.048], [8.789, 5.886, 9.993], [5.014, 4.557, 7.49], [5.271, 0.709, 10.956], [10.426, 5.354, 6.36], [1.465, 5.712, 5.908], [9.304, 3.291, 11.691], [2.232, 9.351, 9.038], [2.702, 5.34, 8.185], [9.755, 3.492, 10.1], [10.083, 3.88, 5.803], [10.112, 1.938, 12.234], [9.359, 0.531, 8.53], [7.016, 2.098, 5.68], [4.957, 0.007, 5.781], [5.346, 5.989, 5.232], [6.513, 0.741, 8.15], [1.21, 9.049, 7.813], [5.143, 7.518, 5.841], [9.977, 2.309, 6.149], [7.549, 8.186, 10.431], [0.106, 9.778, 12.123], [10.042, 4.551, 12.491], [9.336, 6.486, 5.864], [7.905, 10.429, 8.169], [4.002, 3.669, 9.818], [2.366, 6.455, 7.058], [0.948, 1.643, 5.814], [3.91, 0.203, 10.208], [6.197, 1.124, 9.693], [7.331, 5.355, 6.929], [0.218, 6.997, 12.5], [8.602, 1.874, 5.34], [4.795, 6.166, 9.578], [1.222, 7.476, 7.604], [6.362, 3.542, 5.28], [3.753, 7.246, 6.704], [2.174, 0.802, 6.494], [5.299, 6.486, 13.588], [5.979, 4.816, 6.21], [10.334, 9.829, 8.089], [5.356, 10.391, 7.379], [4.13, 4.898, 8.806], [1.809, 9.721, 6.466], [2.171, 8.246, 11.395], [2.995, 7.914, 15.03], [3.577, 0.885, 5.674], [9.416, 0.656, 10.127], [1.986, 6.663, 15.335], [0.616, 8.302, 11.541], [8.545, 7.534, 8.059], [7.312, 6.33, 20.828], [8.664, 10.301, 15.657], [2.06, 7.449, 21.125], [0.262, 5.234, 16.856], [2.373, 9.301, 14.68], [9.062, 2.198, 21.126], [9.018, 7.016, 15.361], [7.31, 8.856, 20.636], [7.764, 3.335, 11.895], [3.81, 4.866, 22.225], [3.802, 3.609, 20.642], [5.56, 8.822, 22.588], [2.06, 2.201, 21.126], [5.491, 7.643, 18.861], [5.562, 7.448, 21.12], [3.809, 10.115, 22.223], [2.063, 6.015, 22.655], [3.506, 2.571, 16.872], [0.318, 2.448, 16.909], [0.307, 8.856, 20.639], [7.256, 9.121, 18.654], [2.061, 1.139, 17.398], [3.694, 3.703, 18.462], [5.563, 6.014, 22.648], [0.308, 3.607, 20.644], [0.333, 7.7, 17.253], [7.483, 8.824, 15.03], [5.561, 2.198, 21.125], [9.061, 3.571, 22.596], [2.058, 8.823, 22.594], [5.56, 0.762, 22.651], [2.061, 0.764, 22.652], [3.81, 1.084, 20.833], [7.31, 3.606, 20.641], [5.552, 2.874, 18.891], [9.066, 6.534, 17.292], [7.44, 3.592, 18.439], [0.251, 3.806, 18.447], [3.814, 9.173, 18.445], [9.118, 2.386, 18.956], [9.062, 4.908, 18.654], [0.31, 10.111, 22.223], [7.311, 10.111, 22.222], [9.061, 0.761, 22.653], [5.162, 4.944, 13.239], [2.065, 10.244, 18.938], [6.978, 5.275, 17.36], [9.22, 1.135, 17.045], [9.0, 7.731, 19.016], [7.311, 1.081, 20.834], [2.017, 6.4, 17.374], [5.604, 6.643, 16.985], [9.06, 8.82, 22.591], [0.312, 9.158, 18.561], [1.964, 4.9, 18.724], [7.312, 4.864, 22.221], [5.655, 10.241, 18.517], [9.059, 6.014, 22.65], [3.575, 10.452, 16.957], [0.311, 4.863, 22.228], [2.215, 7.714, 18.938], [5.559, 3.574, 22.593], [4.069, 5.391, 17.405], [0.311, 1.08, 20.833], [0.312, 6.328, 20.834], [2.059, 3.573, 22.598], [9.062, 7.447, 21.121], [3.802, 8.858, 20.639], [7.306, 7.98, 17.016], [3.81, 6.332, 20.834], [0.479, 10.427, 16.964], [8.925, 10.253, 18.51], [5.45, 1.105, 16.668], [3.749, 7.843, 16.619], [3.999, 8.038, 10.33], [4.209, 10.134, 13.61], [6.58, 5.031, 10.756], [2.03, 2.416, 19.007], [5.969, 7.221, 12.249], [0.195, 9.211, 14.948], [7.532, 2.307, 16.873], [3.687, 3.73, 11.947], [5.922, 9.916, 15.169], [6.135, 6.844, 14.973], [0.133, 5.651, 14.595], [6.396, 2.991, 13.452]]}, "run_times": ["melt and quench of 2 cells with the learned potential PET-MAD, 64 runs (158 atoms): 2,185 to 5,118 s each on 4 vCPUs (AMD EPYC, Intel Xeon).", "r²SCAN relaxation, 128 runs (158 atoms): 114 to 1,376 s each on 16 vCPUs (AMD EPYC, Intel Xeon).", "HSE06 single point, 4 runs (158 atoms): 381 to 628 s each on 16 vCPUs (AMD EPYC)."]}